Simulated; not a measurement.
{"material": "amorphous Zn₃₅Si₃₀W₂₀Sn₁₅ oxide", "nominal_atomic_percent": {"O": 64.91, "Si": 10.53, "Sn": 5.26, "W": 7.02, "Zn": 12.28}, "how_its_cells_were_made": "The learned potential PET-MAD-S 1.6 cooled 6 melts of about 99 atoms (starting temperature 3500 to 4300 K) at 77 to 95 K/ps, with its pressure corrected to DFT's, to 45% of their starting temperature, and then to 300 K in a few ps. VASP, in r²SCAN+rVV10 without spin, then relaxed each glass's atoms and volume at 0 K. Springs kept the hot anions from pairing. So fast a quench leaves more disorder than a real glass has, and the composition may really crystallise or unmix.", "cell": "Number 2 of 6. One cell's values scatter about the glass's.", "atoms_in_the_cell": {"O": 65, "Si": 11, "Sn": 5, "W": 7, "Zn": 12}, "structure": {"method": "A learned potential's quench, last relaxed in r²SCAN+rVV10 by our DFT code.", "cubic_cell_side_angstrom": 11.101, "positions_angstrom": {"O": [[1.99, 4.11, 3.92], [0.28, 2.35, 2.9], [6.2, 5.66, 3.13], [4.75, 8.78, 3.58], [10.11, 9.56, 8.77], [8.49, 1.33, 4.62], [10.58, 7.17, 4.33], [5.05, 9.7, 8.48], [7.85, 6.05, 1.03], [1.07, 11.1, 6.98], [6.53, 5.94, 7.4], [9.85, 9.92, 5.98], [2.72, 9.0, 7.49], [3.58, 10.96, 6.0], [1.7, 9.36, 5.06], [5.09, 0.78, 4.21], [4.83, 9.92, 10.9], [1.38, 1.77, 5.19], [6.15, 0.11, 6.55], [1.04, 1.78, 0.29], [2.73, 3.24, 9.84], [2.84, 1.68, 3.09], [6.46, 2.77, 5.96], [3.79, 7.63, 0.84], [3.68, 3.06, 5.32], [10.34, 4.71, 4.22], [6.34, 8.42, 1.59], [7.22, 9.76, 4.19], [8.1, 0.38, 2.08], [8.07, 4.59, 5.16], [5.34, 4.69, 0.77], [3.1, 9.95, 2.05], [2.88, 4.58, 7.42], [7.83, 9.93, 10.17], [3.75, 1.91, 0.72], [2.6, 0.62, 9.71], [1.5, 2.44, 7.69], [7.5, 3.55, 11.01], [5.03, 8.38, 6.24], [5.14, 4.71, 9.27], [9.46, 8.25, 11.05], [4.23, 2.34, 7.88], [2.55, 5.3, 0.87], [1.97, 7.21, 2.61], [9.4, 6.42, 6.85], [6.04, 1.1, 9.37], [10.11, 10.11, 3.3], [5.43, 0.03, 1.85], [1.18, 7.45, 0.03], [8.11, 3.64, 2.59], [10.16, 2.06, 9.53], [4.63, 5.57, 5.36], [10.89, 5.38, 1.75], [4.36, 7.11, 8.48], [5.69, 2.81, 2.64], [7.92, 7.2, 4.57], [6.81, 6.98, 9.61], [9.74, 2.56, 0.69], [9.75, 5.03, 10.08], [8.0, 3.32, 8.39], [1.93, 6.14, 5.22], [10.22, 10.96, 11.04], [7.87, 9.05, 7.51], [8.56, 0.33, 7.79], [10.3, 2.11, 6.6]], "Si": [[5.68, 6.17, 8.76], [1.61, 2.47, 3.78], [9.27, 9.98, 7.43], [10.63, 1.41, 10.97], [2.51, 1.81, 10.74], [2.31, 6.88, 0.97], [9.46, 9.69, 10.28], [0.65, 1.55, 6.62], [2.22, 10.13, 6.41], [4.27, 8.52, 7.67], [2.83, 3.11, 8.2]], "Sn": [[10.07, 3.67, 2.37], [5.4, 9.96, 5.1], [4.81, 1.58, 6.11], [6.85, 10.6, 8.5], [0.8, 5.87, 3.51]], "W": [[3.1, 4.78, 5.58], [6.81, 4.8, 1.7], [9.14, 6.07, 5.13], [8.94, 3.47, 9.94], [4.57, 1.46, 2.42], [8.55, 10.9, 3.62], [4.62, 9.21, 1.36]], "Zn": [[7.32, 2.83, 4.17], [6.42, 7.61, 3.38], [2.72, 8.77, 3.57], [3.8, 4.73, 10.75], [8.44, 1.98, 6.71], [7.47, 7.91, 0.09], [7.96, 7.19, 7.93], [4.34, 0.13, 9.56], [10.92, 9.05, 4.72], [10.58, 6.64, 0.12], [6.02, 2.97, 9.13], [6.32, 4.71, 6.03]]}}, "density": {"method": "The volume that VASP's r²SCAN+rVV10 gave after the learned potential's quench.", "known_error": "It was 4% from the measured density (root mean square) in 45 oxide glasses and dense films.", "g_per_cm3": 4.87}, "thermal_conductivity": {"method": "Calculated by the harmonic theory of Allen and Feldman, in r²SCAN+rVV10 without spin, by our plane-wave PAW DFT code. That relaxed the cell's atoms again at its volume, to 0.003 eV/Å, and found its force constants by perturbation theory, at 500 eV and Γ. They were interpolated to 4×4×4 wavevectors, with the long-ranged forces of the Born charges. A mode's diffusivity sums its couplings to the others by the heat flux, and we gave that sum's delta function a Gaussian's standard deviation of 1.2 meV, which is four spacings of the lower half of the modes. The modes have Bose–Einstein statistics, and the structure is frozen at every temperature. Anharmonicity, the long free paths of sound waves, any electrons' heat and a film's interfaces are left out.", "known_error": "It usually reads low, and it failed its check on films. For about 55 bulk oxide glasses at room temperature, it gave a median 0.8 of the measured value, and 0.65 to 1.1 for eight in ten. About a quarter of those were measured as diffusivities, which we multiplied by our own heat capacities. For 19 oxide and nitride films the median was 0.8 too, but that range was 0.5 to 1.6, and it predicted the changes between one laboratory's films no better than assuming none. In–Zn and In–Ga–Zn oxides read 0.45 to 0.75, and no oxide of Hf or Zr could be checked. Other temperatures are nearly unchecked, and the cold values can be much lower still, as Si₃N₄'s was at 100 K.", "cautions": ["Some of these results are doubtful; see the notes after them."], "at_300_k_w_per_m_k": 0.559, "along_x_y_and_z_at_300_k_w_per_m_k": [0.571, 0.546, 0.56], "by_temperature_w_per_m_k": {"100 K": 0.34, "150 K": 0.431, "200 K": 0.489, "250 K": 0.529, "300 K": 0.559, "400 K": 0.6, "500 K": 0.624, "600 K": 0.64}, "notes_on_the_results": {"cautions": ["In this cell, some interpolated modes away from Γ are imaginary, and are left out."]}}, "dielectric_response": {"method": "Perturbation theory in r²SCAN+rVV10 by our DFT code, on a shifted 2×2×2 mesh, with the ions' part from the harmonic modes at Γ. One soft mode can dominate that part in a cell.", "known_error": "These weren't themselves checked against measurements. In 356 oxide cells both constants were a median 2% above those of a method in VASP, whose static constant erred by about 25% against measured oxides. That one was 1.6 to 1.8 times too high for five of nine films with much La or Zr, and only 0.4 to 0.6 of the four highest measured constants, those of Nb₂O₅, SrTa₂O₆, LaLuO₃ and a bismuth borate.", "electronic_dielectric_constant": 3.18, "static_dielectric_constant": 9.82, "mean_born_charges_e": {"O": -1.78, "Si": 3.35, "Sn": 3.94, "W": 4.65, "Zn": 2.24}}, "run_times": ["r²SCAN+rVV10 relaxation, perturbation theory with a field and Allen–Feldman sums in our DFT code (100 atoms): 576 s on 16 vCPUs (AMD EPYC)."]}